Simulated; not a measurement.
{"formula": "LiPdAlF6", "space_group": "P-31c", "property": "relaxed structure and formation energy", "method": {"name": "r²SCAN", "program": "dft", "known_error": "On oxides and halides in our tests, it missed measured formation enthalpies by 0.07 eV per atom and volumes by 1% on average. Its competing phases and elements may have used any of our builds. Put on one zero, their energies agreed within 0.13 meV per atom in nine of ten, but about one magnetic run in fifty ended in another state."}, "notes": ["A learned potential took the relaxation's first steps, and DFT finished it. No distortion of lower symmetry was looked for, except any that an order of spins or orbitals brings, so the crystal may be unstable against one.", "The hull is built from a list of measured and predicted phases of these elements, in the same method. Most of those were relaxed by a learned potential and then loosely by DFT, which in a few left the potential's cell as it was.", "In our tests the cohesive energies of 22 transition metals missed by 0.4 eV per atom on average, and a compound carries its elements' errors in proportion.", "The formation energy is relative to bcc Li, fcc Pd (ferromagnetic in r²SCAN, unlike the real metal; the moments lower that metal by about 10 meV per Pd atom), fcc Al and F₂ molecules.", "Our list of phases has no other structure of this formula, so none was compared.", "r²SCAN can choose the wrong magnetic order, or give one to a crystal that really has none."], "caution": "Some of these results are doubtful; see the notes after them.", "values": {"formation_energy_eV_per_atom": -2.904, "energy_above_hull_meV_per_atom": 0, "cohesive_energy_eV_per_atom": 4.52, "band_gap_eV": 2.68, "gap_is_direct": true, "least_direct_gap_eV": 2.68, "density_g_per_cm3": 4.32, "volume_Å3_per_atom": 10.87, "magnetic_order": "antiferromagnetic", "kind_of_order_is_decided_in_this_method": true, "net_moment_μB_per_formula_unit": 0.0, "dimensions_of_bonding": 3, "is_polar": false, "nearest_neighbours_Å": {"Al–F": 1.81, "Li–F": 1.98, "Pd–F": 2.19}, "neighbours": {"Li": "6 F at 1.98 Å [LiF₆ octahedron, angles 77 to 96°]", "Pd": "6 F at 2.19 Å [PdF₆ octahedron]", "Al": "6 F at 1.81 Å [AlF₆ octahedron]", "F": "1 Al at 1.81 Å, 1 Li at 1.98 Å and 1 Pd at 2.19 Å"}, "shortest_distances_of_other_pairs_Å": {"Li–Al": 2.87, "Li–Pd": 3.67, "Pd–Al": 3.67}, "lowest_mixture_of_other_formulas": [{"formula": "Li3AlF6", "space_group": "C2/c", "share_of_atoms": 0.37, "formation_energy_eV_per_atom": -3.476, "structure_is_from": "the Materials Project"}, {"formula": "PdF2", "space_group": "Pa-3", "share_of_atoms": 0.333, "formation_energy_eV_per_atom": -1.412, "structure_is_from": "the Materials Project"}, {"formula": "AlF3", "space_group": "R-3c", "share_of_atoms": 0.296, "formation_energy_eV_per_atom": -3.87, "structure_is_from": "the Materials Project"}], "energy_above_that_mixture_meV_per_atom": 0}, "structure": {"cell": {"a": 4.974, "c": 9.133}, "sites": [["Li", "2c", "1/3", "2/3", 0.25], ["Pd", "2b", 0, 0, 0], ["Al", "2d", "2/3", "1/3", 0.25], ["F", "12i", 0.0265, 0.372, 0.639]], "relaxed_in": "r²SCAN", "before_relaxation": {"source": "a calculated one from the Materials Project", "space_group": "P-31c", "cell": {"a": 5.075, "c": 9.246}, "sites": [["Li", "2c", "1/3", "2/3", 0.25], ["Pd", "2b", 0, 0, 0], ["Al", "2d", "2/3", "1/3", 0.25], ["F", "12i", 0.0293, 0.3725, 0.6391]]}}, "notes_on_the_results": {"notes": ["Through its 6 F, Li shares edges with 3 Al, and corners with 6 Pd. Through its 6 F, Pd shares corners with 6 Li and 6 Al. Through its 6 F, Al shares edges with 3 Li, and corners with 6 Pd.", "The PdF₂ in the mixture lies 2 meV per atom below its usual form, which is in space group P4_2/mnm (COD 2310524).", "The relaxed crystal is itself among the listed phases, one from the Materials Project, and the Materials Project or the COD lists a sample in its space group.", "The band gap is direct, at a point near k = (0.38, −0.19, 0.3). The valence bands are as high at M, to within 0.01 eV. Here k is in the reciprocal axes of the conventional cell.", "Without a U, the gap in r²SCAN of a compound with moments on an open d shell can be several times too narrow."]}, "run_times": {"relaxation_and_ground_state": ["r²SCAN single point, 7 runs (18 atoms): from 6 s (75 k-points, light settings) to 11 s (100 k-points, spin-polarised, light settings) on 4 vCPUs, summing to 67 s.", "r²SCAN single point, 7 runs (spin-polarised): from 7 s (36 atoms, 54 k-points, light settings) to 18 s (72 atoms, 24 k-points, light settings) on 16 vCPUs, summing to 73 s.", "r²SCAN relaxation (18 atoms, 75 k-points, spin-polarised, 5 steps): 8 s on 16 vCPUs (AMD EPYC).", "r²SCAN single point with band energies, 2 runs (18 atoms, 256 k-points, spin-polarised): 12 s (bands at 60 k-points) and 14 s (bands at 72 k-points) on 16 vCPUs (AMD EPYC).", "Together these used 33 vCPU-minutes."]}}